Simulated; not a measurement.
{"formula": "Pu2VCl8", "space_group": "C2/m", "property": "orbital make-up of the electronic states", "method": {"name": "r²SCAN+U+rVV10 (U = 1 eV on V), with Löwdin's projections of the states", "program": "our DFT code", "known_error": "In our tests on eleven compounds of Cr to Ni, VASP's U, which acts on other orbitals than our DFT code's, gave the d states 1 to 9 points more of the valence edge, in one made the lowest empty state another band's, and moved the d states' centre up by up to 0.4 eV and the anion's p down by up to 0.6 in the five where those were compared, while another choice of orbitals often changes a share by 10 to 60% of itself."}, "notes": ["Our DFT code projects the states on free atoms' orbitals, made orthogonal by Löwdin's method, and our own script averages over energy, so counts and shares are approximate.", "A shell's centre is the mean energy of the middle 80% of its filled states, over all its element's atoms, and its marks are the means around their 10% and 90% points. Its count includes its share of the bonds, so a formally empty shell has one too.", "The U lowers the filled states of the shell that it acts on and raises the empty ones, so these figures depend on its size.", "In reality the 5f states of Pu are much changed by spin–orbit coupling and by correlation, which are left out, so their figures are only a rough guide.", "The shares of the highest filled and the lowest empty state are means over any states that are degenerate with them. Those within 0.3 eV can differ, since a flatter band nearby can outweigh that state.", "The rest of the states lies in shells that aren't named, such as most elements' outer s, or in no orbital, as between the atoms. Most metals' empty p shells aren't projected on, so their neighbours' counts and shares take in part of that weight.", "The d shell of Pu is wide enough to take in part of the neighbours' states, so its weight in the filled states can be too high.", "The remaining notes are on the crystal's structure and ground state.", "A partly filled 5f shell has several states in r²SCAN, and a calculation can end in one that is up to 0.1 eV per atom above the lowest, with another gap and another ranking of the magnetic orders.", "r²SCAN puts the filled 5f levels of plutonium too high and the empty ones too low, so the real gap may be much wider than r²SCAN's, as it was by 1.5 to 2 eV in our tests of three dioxides.", "r²SCAN+U+rVV10 can choose the wrong magnetic order, or give one to a crystal that really has none."], "caution": "The crystal's structure or ground state is in some doubt; see the notes after the results.", "structure": {"cell": {"a": 19.823, "b": 3.878, "c": 7.22, "beta": 95.34}, "sites": [["Pu", "4i", 0.3448, 0, 0.6719], ["V", "2a", 0, 0, 0], ["Cl", "4i", 0.1034, 0, 0.5337], ["Cl", "4i", 0.126, 0, 0.0329], ["Cl", "4i", 0.2596, 0, 0.3124], ["Cl", "4i", 0.4914, 0, 0.7755]], "relaxed_in": "r²SCAN+U+rVV10 (U = 1 eV on V)", "starting_structure": "a calculated one from the Alexandria database"}, "values": {"filled_shells": {"Pu 6d": {"electrons_per_atom": 1.8, "centre_eV": null, "lower_mark_eV": null, "upper_mark_eV": -3.2}, "Pu 5f": {"electrons_per_atom": 5.2, "centre_eV": -0.99, "lower_mark_eV": -2.6, "upper_mark_eV": -0.3}, "V 3d": {"electrons_per_atom": 3.6, "centre_eV": -0.95, "lower_mark_eV": -4.4, "upper_mark_eV": -0.1}, "Cl 3p": {"electrons_per_atom": 5.3, "centre_eV": -3.81, "lower_mark_eV": -5.2, "upper_mark_eV": -2.6}}, "shares_within_0.3_eV_of_the_valence_band_top_percent": {"V 3d": 50, "Pu 5f": 38, "Cl 3p": 10, "Pu 6d": 1, "the rest": 1}, "shares_within_0.3_eV_of_the_conduction_band_bottom_percent": {"Pu 5f": 92, "Cl 3p": 5, "Pu 6d": 1, "the rest": 1}, "shares_of_the_highest_filled_state_percent": {"V 3d": 77, "Cl 3p": 13, "Pu 5f": 8, "Pu 6d": 1, "the rest": 1}, "shares_of_the_lowest_empty_state_percent": {"Pu 5f": 98, "Cl 3p": 1, "Pu 6d": 1}, "other_spins_edge_below_the_valence_band_top_eV": 2.04, "other_spins_edge_above_the_conduction_band_bottom_eV": 1.7, "top_and_bottom_have_opposite_spins": false}, "ground_state": {"method": "r²SCAN+U+rVV10", "program": "our DFT code", "energy_above_hull_meV_per_atom": 44, "magnetic_order": "ferromagnetic", "kind_of_order_is_decided_in_this_method": false}, "notes_on_the_results": {"notes": ["Part of Pu 6d lies far down, among the s bands, which pull its lower mark down to −16.0 eV, and can pull its centre too, which comes out at −6.90 eV, so neither is given as a value.", "Energies are from the valence-band top, and states are counted down to −12 eV, or −17 for Pu 6d, V 3d and Cl 3p. A shell may have gaps between its marks, so its centre is a mean and needn't be a level. Weight in a distant band can pull a mark far out, and the centre too.", "The remaining notes are on the crystal's structure and ground state.", "The ground state's moments on plutonium are the spins alone, without the orbital moments that spin–orbit coupling brings. The real moments on plutonium, and their order, may be quite different, or they may vanish.", "The magnetic order is undecided, since the lowest states are too close to rank with confidence."]}, "run_times": {"this_property": ["Our DFT code, r²SCAN+U+rVV10 single point with density of states (11 atoms, 256 k-points, 1,800-point k-mesh for the density of states, spin-polarised): 4.5 min on 16 vCPUs (Intel Xeon)."]}}